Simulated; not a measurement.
{"step": "cyclo[C(CH2)CCHCHCH]* → cyclo[CCCHCHCH]* + CH2*", "face": "ZrSi₂(021)", "about": "Part of a network of reactions for the thermal atomic layer deposition of ZrSi2 on itself. The slab was cut from the crystal at rev-vdW-DF2's lattice (a = 3.698, b = 14.789, c = 3.674 Å), and is 8.9 Å thick, with its lowest 56% of atoms held and Si outermost. In rev-vdW-DF2 it had the lowest surface energy, by only 2.8%, of 36 endings of 9 low-index faces that aren't polar, each in its smallest cell, at chemical potentials midway between those of the film's equilibria with its two neighbouring solids. In rev-vdW-DF2's tests of this slab with Cl, CO and an adatom, a finer k-mesh than the energies' moved an energy of adsorption by up to 0.02 eV (1.3%), a wider cell (where the site was the same) by 0.03 eV (2.3%), and more held layers by 0.10 eV (7.1%), where the percentages are of those energies' mean size. By rev-vdW-DF2's static energies this ending would take up more Si even at the film's Si-poor limit, so a lone fragment here binds to a face that would probably be partly covered.", "method": "Plane-wave PAW DFT in our DFT code. rev-vdW-DF2 made the structures and vibrations, from starts that learned potentials proposed, and r²SCAN+rVV10, optB88-vdW and RPBE are single points on those structures. optB88-vdW is close kin to rev-vdW-DF2, so their agreement shows little, and RPBE has no dispersion, so it binds large fragments too weakly. A star marks what is adsorbed. Each fragment is alone in its cell on a clean face, where a film that grows is crowded and rough. Energies are electronic, with no zero-point energy unless they say so. The slab is Zr18Si36, with its lowest 30 atoms held, in a cell of 0.92 nm² by 25 Å, with a dipole correction. Its k-mesh is 2×2 shifted for structures and 3×3 for energies, which are extrapolated from a Gaussian smearing of 0.2 eV. Each energy had a search for lower electronic states. rev-vdW-DF2's also tested for a magnet, and the other methods have spin only where it found one. Wavenumbers are with the slab held still, so by the reduced mass the stretch of a bond to one of its atoms is too low, by up to about half where that atom is much the lighter. Reactants and products are each at their lowest found, and apart, from runs that aren't among those timed here. Atoms count as bonded within 1.22 times the sum of their covalent radii plus 0.1 Å, and hollows of different stacking aren't told apart.", "search": "The learned potential PET-MAD began 18 scans and 40 guesses with the bonds half made, and refined the lowest, which it also tried at 24 other places. Another learned potential climbed from 32 copies of the lowest tops. A second search began from a low pose of cyclo[C(CH2)CCHCHCH]* that DFT had relaxed. DFT tried 1 of the lowest paths, and a lower one may exist. Moves between sites and conformers are taken to be faster than the step. One calculator jumped between all these structures, which is the likely cause of any warning on its trajectory's energy.", "known_errors": ["Against 15 barriers of small molecules on Ru, Rh, Ir and NiAl, derived from measurements (three are those of functionals that match molecular beams, one of them RPBE), the mean absolute error was 0.41 eV (46% of the mean size) in rev-vdW-DF2, 0.50 (55%) in r²SCAN+rVV10, 0.35 (39%) in optB88-vdW and 0.16 (18%) in RPBE. On average rev-vdW-DF2 put the 7 from the gas 0.56 eV (77%) too low, the 5 splittings on the surface 0.29 eV (31%) too low and the 3 recombinations 0.28 eV (22%) too high. In rev-vdW-DF2, 29 differences between them of over 0.2 eV (0.87 on average) were 58% off, and 86% had the right sign. So rev-vdW-DF2 missed our pass mark (0.2 eV and 25%, with differences under 50% off and 85% right in sign). RPBE met it. Trends between faces are barely tested. No measured case had a halogen, a precursor or a large ligand, or was on Mo or a silicide.", "A random 162 steps were searched again on PET-MAD alone, about three times as hard and from another seed. In rev-vdW-DF2 its top was over 0.1 eV lower (about 14% of a typical barrier) in 24, and that much higher in 11. Only 10 of the lower ones were converged saddles that lead to the products, and those were at most 0.5 eV lower.", "As a test of the program alone, VASP made r²SCAN+rVV10 single points on the same structures for 1099 steps of smaller fragments without spin. Its barriers differed from our DFT code's by a mean 0.004 eV (0.6% of their mean size), and by at most 0.03."], "outcome": "The top is a saddle that was converged on DFT's forces, with a negative curvature along its mode. DFT relaxations from its two sides gave the structures before and after it. Those could stop at 0.05 eV/Å, so either may be a shelf and no true minimum.", "top_above_the_reactants_eV": {"rev-vdW-DF2": 1.43, "r²SCAN+rVV10": 1.49, "optB88-vdW": 1.43, "RPBE": 1.4, "range": "0.09 eV, 6% of their mean size (0.06 eV without RPBE)"}, "reaction_energy_eV": {"rev-vdW-DF2": 0.23, "r²SCAN+rVV10": 0.19, "optB88-vdW": 0.17, "RPBE": 0.1, "range": "0.13 eV, 75% of their mean size (0.06 eV without RPBE)", "signs": "agree"}, "rates": {"about": "By transition-state theory, at kT/h over the highest in free energy of the top and the two sides, with no tunnelling, diffusion or count of equivalent paths. Where two fragments meet, a constant is per site, and is to be multiplied by both coverages. The adsorbate's atoms vibrate harmonically on a rigid slab, with imaginary modes and those under 50 cm⁻¹ raised to that, which understates the entropy of what is loosely bound.", "°C": [200, 300, 400], "forward": {"rev-vdW-DF2_zero_point_change_to_the_top_eV": -0.14, "rev-vdW-DF2_prefactor_over_the_top_at_300_°C_per_s": "2.3e+13", "log10_rate_constant_per_s": {"rev-vdW-DF2": [-0.5, 2.0, 3.8], "r²SCAN+rVV10": [-1.1, 1.5, 3.4], "optB88-vdW": [-0.5, 2.0, 3.8], "RPBE": [-0.2, 2.3, 4.0], "range": [0.9, 0.8, 0.6], "range_without_RPBE": [0.6, 0.5, 0.4]}}, "backward": {"rev-vdW-DF2_zero_point_change_to_the_top_eV": -0.01, "rev-vdW-DF2_prefactor_over_the_top_at_300_°C_per_s": "2.5e+12", "log10_rate_constant_per_s": {"rev-vdW-DF2": [-0.2, 2.0, 3.5], "r²SCAN+rVV10": [-1.3, 1.1, 2.8], "optB88-vdW": [-0.8, 1.5, 3.1], "RPBE": [-1.4, 1.0, 2.7], "range": [1.2, 1.0, 0.8], "range_without_RPBE": [1.1, 0.9, 0.7]}}}, "in_rev-vdW-DF2": {"apart": {"cyclo[C(CH2)CCHCHCH]*": "C to 1 Si and 1 Zr (×2); H to 1 Zr; C to 1 Zr (×4)", "CH2*": "C to 1 Si and 1 Zr", "cyclo[CCCHCHCH]*": "C to 1 Si and 1 Zr (×2)"}, "along_the_path": {"before": {"eV_against_the_top_on_the_structures_mesh": -0.88, "parting_C1–C4_Å": 1.51, "bonded": "C to 1 Si and 1 Zr (×2); H to 1 Zr; C to 2 Zr; C to 1 Zr; C to 1 Si"}, "top": {"eV_against_the_top_on_the_structures_mesh": 0.0, "parting_C1–C4_Å": 2.15, "bonded": "C to 1 Si and 1 Zr (×2); C to 1 Si and 2 Zr; C to 1 Si"}, "after": {"eV_against_the_top_on_the_structures_mesh": -0.27, "parting_C1–C4_Å": 2.93, "bonded": "C to 1 Si and 1 Zr (×2); C to 1 Si and 2 Zr"}}, "at_the_top": {"bonds_to_the_slab_Å": {"C1–Si(s)": [1.85], "C1–Zr(s)": [2.49], "C4–Si(s)": [2.24], "C4–Zr(s)": [2.4, 2.59], "C5–Si(s)": [1.94], "C5–Zr(s)": [2.37], "C10–Si(s)": [2.03]}, "own_bonds_Å": {"C4–C5": 1.49, "C5–C6": 1.44, "C6–C8": 1.38, "C4–C10": 1.51, "C8–C10": 1.45}, "bader_charge_e": -2.57, "bader_charges_e": {"C1": -0.93, "C4": -0.53, "C5": -0.84, "C6": -0.04, "C8": -0.04, "C10": -0.44}, "work_function_eV": {"clean": 4.95, "with_it": 4.21}, "d_band_centre_of_the_bonded_atoms_when_clean_eV": 1.3, "largest_move_of_a_slab_atom_Å": 0.2, "wavenumbers_cm-1": "316i 111 181 224 256 275 299 313 536 590 594 603 728 735 767 794 826 894 900 928 999 1039 1082 1123 1219 1316 1345 1429 2933 3019 3071 3096 3124", "structure_Å": "C1 0.00 0.00 0.87; H2 0.62 0.36 1.70; H3 -0.93 -0.46 1.25; C4 -0.19 2.13 0.59; C5 1.19 2.65 0.76; C6 1.20 3.41 1.99; H7 2.08 3.92 2.38; C8 -0.05 3.42 2.58; H9 -0.31 3.92 3.51; C10 -0.98 2.68 1.75; H11 -1.75 2.06 2.22; Zr(s) -1.36 0.82 -1.05; Si(s) 0.88 -0.80 -0.55; Zr(s) 0.59 3.83 -1.20; Si(s) -1.94 3.45 0.13; Si(s) 2.70 2.23 -0.38"}}, "run_times": ["a search for a fragment's poses with the learned potential PET-MAD (65 atoms): 649 s on 16 vCPUs (Intel Xeon).", "a search for a step's saddles with the learned potential PET-MAD, 2 runs (65 atoms): 447 to 751 s each on 16 vCPUs (AMD EPYC).", "rev-vdW-DF2 search for a saddle and its ends in our DFT code, with the learned potential PET-MAD choosing the steps, 2 runs (65 atoms): 149 to 304 s each on 16 vCPUs (Intel Xeon).", "rev-vdW-DF2 relaxation of a slab in our DFT code (54 atoms): 18 s on 16 vCPUs (AMD EPYC).", "rev-vdW-DF2 single point on a slab in our DFT code, with a search for lower electronic states, 3 runs (54 to 65 atoms): 11 to 109 s each on 16 vCPUs (AMD EPYC).", "r²SCAN+rVV10 single point on a slab in our DFT code, with a search for lower electronic states, 2 runs (54 to 65 atoms): 57 to 105 s each on 16 vCPUs (AMD EPYC, Intel Xeon).", "optB88-vdW single point on a slab in our DFT code, with a search for lower electronic states, 2 runs (54 to 65 atoms): 42 to 50 s each on 16 vCPUs (AMD EPYC, Intel Xeon).", "RPBE single point on a slab in our DFT code, with a search for lower electronic states, 2 runs (54 to 65 atoms): 14 to 16 s each on 16 vCPUs (AMD EPYC).", "searches for saddles and their ends with a learned potential, and not DFT (65 atoms): 16 s on one shared H100.", "rev-vdW-DF2 force constants of an adsorbate by finite differences in our DFT code, 2 runs (65 atoms): 256 to 468 s each on 16 vCPUs (AMD EPYC, Intel Xeon)."]}